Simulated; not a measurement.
{"formula": "Ca2CuZn6", "space_group": "P-3m1", "property": "relaxed structure and formation energy", "method": {"name": "r²SCAN", "program": "dft", "known_error": "On alloys and other crystals with few anions or none in our tests, it missed measured formation enthalpies by 0.05 eV per atom and volumes by 1.5% on average. Its competing phases and elements may have used any of our builds. Put on one zero, their energies agreed within 0.13 meV per atom in nine of ten, but about one magnetic run in fifty ended in another state."}, "notes": ["A learned potential took the relaxation's first steps, and DFT finished it. No distortion of lower symmetry was looked for, except any that an order of spins or orbitals brings, so the crystal may be unstable against one.", "The hull is built from a list of measured and predicted phases of these elements, in the same method. Most of those were relaxed by a learned potential and then loosely by DFT, which in a few left the potential's cell as it was.", "In our tests the cohesive energies of 22 transition metals missed by 0.4 eV per atom on average, and a compound carries its elements' errors in proportion.", "The states at the Fermi level are averaged over about 0.1 eV.", "The formation energy is relative to fcc Ca, fcc Cu and hcp Zn.", "Our list of phases has no other structure of this formula, so none was compared."], "values": {"formation_energy_eV_per_atom": -0.208, "energy_above_hull_meV_per_atom": 66, "cohesive_energy_eV_per_atom": 2.08, "band_gap_eV": 0.0, "states_at_fermi_level_per_eV_per_atom": 0.46, "unenhanced_sommerfeld_coefficient_mJ_per_K2_per_mol_of_atoms": 1.07, "density_g_per_cm3": 5.53, "volume_Å3_per_atom": 17.87, "magnetic_order": "none", "dimensions_of_bonding": 3, "is_polar": false, "nearest_neighbours_Å": {"Cu–Zn": 2.58, "Zn–Zn": 2.58, "Ca–Zn": 3.03}, "neighbours": {"Ca": "12 Zn (6 at 3.03, 3 at 3.20 and 3 at 3.48 Å), 3 Cu at 3.34 Å and 3 Ca at 3.63 Å", "Cu": "6 Zn at 2.58 Å and 6 Ca at 3.34 Å [icosahedron]", "Zn": "6 Zn (2 at 2.58, 2 at 2.71 and 2 at 2.90 Å), 1 Cu at 2.58 Å and 4 Ca (2 at 3.03, 1 at 3.20 and 1 at 3.48 Å)"}, "lowest_mixture_of_other_formulas": [{"formula": "CaZn2", "space_group": "Imma", "share_of_atoms": 0.333, "formation_energy_eV_per_atom": -0.318, "structure_is_from": "the Materials Project"}, {"formula": "CaZn5", "space_group": "P6/mmm", "share_of_atoms": 0.333, "formation_energy_eV_per_atom": -0.263, "structure_is_from": "the Materials Project"}, {"formula": "CaCu2Zn3", "space_group": "P6/mmm", "share_of_atoms": 0.333, "formation_energy_eV_per_atom": -0.239, "structure_is_from": "Alexandria"}], "energy_above_that_mixture_meV_per_atom": 66}, "structure": {"cell": {"a": 5.614, "c": 5.891}, "sites": [["Ca", "2d", "1/3", "2/3", 0.1395], ["Cu", "1a", 0, 0, 0], ["Zn", "6i", 0.1724, 0.8276, 0.6664]], "relaxed_in": "r²SCAN", "before_relaxation": {"source": "a calculated one from the Alexandria database", "space_group": "P-3m1", "cell": {"a": 5.714, "c": 5.962}, "sites": [["Ca", "2d", "1/3", "2/3", 0.1414], ["Cu", "1a", 0, 0, 0], ["Zn", "6i", 0.1724, 0.8276, 0.6666]]}}, "notes_on_the_results": {"notes": ["No lower state came from starting with parallel spins."]}, "run_times": {"relaxation_and_ground_state": ["The learned potential PET-MAD, first guess at the structure, which DFT may not use (9 atoms): 12 s on 4 vCPUs (Intel Xeon).", "r²SCAN single point, 5 runs (9 atoms): from 7 s (243 k-points, light settings) to 17 s (675 k-points) on 4 vCPUs (Intel Xeon), summing to 58 s.", "r²SCAN relaxation, 2 runs (9 atoms, 5 steps): 8 s (336 k-points) and 10 s (675 k-points) on 16 vCPUs (AMD EPYC).", "r²SCAN single point with band energies (9 atoms, 336 k-points, bands at 189 k-points): 11 s on 16 vCPUs (AMD EPYC).", "Together these used 12 vCPU-minutes."]}}